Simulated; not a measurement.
{"formula": "NiIr2O6", "space_group": "P321", "property": "Bader charges", "method": {"name": "r²SCAN+U (U = 2.4 eV on Ni), with Bader's analysis of the density", "program": "our DFT code", "known_error": "In our tests on over 100 crystals, our DFT code's and VASP's mean charges of an element differed by 0.01 e in the median, and by about 0.3 e at most, in perchlorates, where our DFT code's match a calculation with all the electrons."}, "notes": ["A Bader charge is not an oxidation state: in a salt it's usually smaller, and in an alloy it also counts how the atoms share the space.", "Our own script averages the atoms' charges, and gives any maximum of the density on a bond between two like atoms of a non-metal or metalloid to those atoms.", "Electrons between the atoms, as in an electride, count as an atom's unless the density has a maximum there.", "The values leave out spin–orbit coupling.", "The remaining notes are on the crystal's structure and ground state.", "The magnetic orders were compared without spin–orbit coupling, which is strong on Ir, and can change which is lowest.", "r²SCAN+U can choose the wrong magnetic order, or give one to a crystal that really has none."], "caution": "The crystal's structure or ground state is in some doubt; see the notes after the results.", "values": {"mean_charges_e": {"Ni": 1.43, "Ir": 2.03, "O": -0.91}, "mean_basin_volumes_Å3": {"Ni": 7.6, "Ir": 11.4, "O": 10.1}}, "structure": {"cell": {"a": 8.576, "c": 4.277}, "sites": [["Ni", "1a", 0, 0, 0], ["Ni", "2d", "1/3", "2/3", 0.4949], ["Ir", "3e", 0.3463, 0, 0], ["Ir", "3f", 0.6803, 0, 0.5], ["O", "6g", 0.1039, 0.2223, 0.2415], ["O", "6g", 0.1105, 0.5695, 0.2488], ["O", "6g", 0.2161, 0.4434, 0.741]], "relaxed_in": "r²SCAN+U (U = 2.4 eV on Ni)", "starting_structure": "a calculated one from the Alexandria database"}, "ground_state": {"method": "r²SCAN+U", "program": "our DFT code", "energy_above_hull_meV_per_atom": 77, "magnetic_order": "ferrimagnetic"}, "notes_on_the_results": {"notes": ["The remaining notes are on the crystal's structure and ground state.", "The crystal lies 77 meV per atom above another structure of this formula, one built by analogy with a form of NiSb₂O₆, in space group P4_2/mnm.", "The crystal comes out as a metal with its U, which suits insulators: a U favours moments, and an order of charges or orbitals that would open a gap can be missed.", "Spin–orbit coupling takes the ground state's density of states at the Fermi level from 0.45 to 0.61 per eV per atom. So large a change may come from a sharp peak, and is then unreliable."]}, "run_times": {"this_property": ["Our DFT code, r²SCAN+U single point with Bader charges (27 atoms, 360 k-points, spin-polarised): 1.9 min on 16 vCPUs (AMD EPYC)."]}}